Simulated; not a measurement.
{"formula": "MnIr4CuGa2", "space_group": "P4/mmm", "property": "orbital make-up of the electronic states", "method": {"name": "r²SCAN, with Löwdin's projections of the states", "program": "our DFT code", "known_error": "In our tests on 61 crystals, our DFT code and VASP agreed within 0.05 eV on a centre and 1 point on a share nine times in ten, but another choice of orbitals often changes a share by 10 to 60% of itself, and typically moves a centre by 0.1 eV, or by 0.3 for an early metal's d and 0.7 for a metal's p."}, "notes": ["Our DFT code projects the states on free atoms' orbitals, made orthogonal by Löwdin's method, and our own script averages over energy, so counts and shares are approximate.", "A shell's centre is the mean energy of the middle 80% of its filled states, over all its element's atoms, and its marks are the means around their 10% and 90% points. Its count includes its share of the bonds, so a formally empty shell has one too.", "Energies are from the Fermi level, and states are counted down to −12 eV, or −17 for Ga 4s and Ga 4p. A shell may have gaps between its marks, so its centre is a mean and needn't be a level. Weight in a distant band can pull a mark far out, and the centre too.", "Densities of states are of both spins, and are converged to about 5%, except beside narrow peaks and in dips. Those at the Fermi level are averaged over about 0.1 eV, so beside a steep edge they take in its tail.", "The rest of the states lies in shells that aren't named, such as most elements' outer s, or in no orbital, as between the atoms. Most metals' empty p shells aren't projected on, so their neighbours' counts and shares take in part of that weight.", "These states are calculated without spin–orbit coupling, which would split Ir 5d.", "The remaining notes are on the crystal's structure and ground state.", "r²SCAN can give a metal moments that are too large, or that the real one lacks, and can choose the wrong order."], "structure": {"cell": {"a": 4.248, "c": 6.001}, "sites": [["Mn", "1a", 0, 0, 0], ["Ir", "4i", 0, 0.5, 0.2512], ["Cu", "1d", 0.5, 0.5, 0.5], ["Ga", "1b", 0, 0, 0.5], ["Ga", "1c", 0.5, 0.5, 0]], "relaxed_in": "r²SCAN", "starting_structure": "a calculated one from the Open Quantum Materials Database"}, "values": {"filled_shells": {"Mn 3d": {"electrons_per_atom": 5.5, "centre_eV": -3.05, "lower_mark_eV": -5.3, "upper_mark_eV": -1.1}, "Ir 5d": {"electrons_per_atom": 8.1, "centre_eV": -3.07, "lower_mark_eV": -5.6, "upper_mark_eV": -0.8}, "Cu 3d": {"electrons_per_atom": 9.7, "centre_eV": -2.61, "lower_mark_eV": -4.4, "upper_mark_eV": -0.9}, "Ga 4s": {"electrons_per_atom": 1.2, "centre_eV": -7.91, "lower_mark_eV": -10.0, "upper_mark_eV": -2.6}, "Ga 4p": {"electrons_per_atom": 2.4, "centre_eV": -4.66, "lower_mark_eV": -7.4, "upper_mark_eV": -1.6}}, "states_at_the_fermi_level_per_eV_per_atom": 0.44, "mean_states_per_eV_per_atom_in_ranges_from_the_fermi_level": {"−1.5 to 0 eV": 0.76, "−0.3 to 0 eV": 0.56, "0 to 0.3 eV": 0.43, "0 to 1.5 eV": 0.37}, "shares_at_the_fermi_level_percent": {"Ir 5d": 64, "Mn 3d": 13, "Cu 3d": 9, "Ga 4p": 6, "Ga 4s": 1, "the rest": 7}, "states_at_the_fermi_level_per_eV_per_atom_of_its_element": {"Mn 3d": 0.44, "Ir 5d": 0.56, "Cu 3d": 0.31, "Ga 4s": 0.018, "Ga 4p": 0.11}}, "ground_state": {"method": "r²SCAN", "program": "our DFT code", "energy_above_hull_meV_per_atom": 23, "magnetic_order": "antiferromagnetic"}, "notes_on_the_results": {"notes": ["Within 1.5 eV of the Fermi level the density of states, per eV and atom and averaged over about 0.1 eV, is highest (1.18) at the lower end of that range. Within 1.5 eV of the Fermi level it is lowest (0.19) at +0.90 eV."]}, "run_times": {"this_property": ["Our DFT code, r²SCAN single point with density of states (16 atoms, 225 k-points, 1,600-point k-mesh for the density of states, spin-polarised): 69 s on 16 vCPUs (AMD EPYC)."]}}